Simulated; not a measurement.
{"formula": "Pd14SnSb", "space_group": "P4/mmm", "property": "plasma frequency and Fermi velocity", "method": {"name": "r²SCAN", "program": "The DFT code and BoltzTraP2 26.3.1", "known_error": "In our tests on 28 metals, its plasma frequencies missed the measured ones by 13% in the median and were mostly too high, most of all in the magnets Fe and FeSn, at 1.7 and 2.6 times the measured."}, "notes": ["BoltzTraP2 interpolated the bands from 1377 irreducible k-points. The sums over the Fermi surface are at 300 K, without spin–orbit coupling. The plasma frequency is Drude's, unscreened. All electrons are taken to have one mean free path λ, which isn't calculated. Correlations that make electrons heavier are left out."], "structure": {"cell": {"a": 5.705, "c": 7.611}, "sites": [["Pd", "1a", 0, 0, 0], ["Pd", "1c", 0.5, 0.5, 0], ["Pd", "2e", 0, 0.5, 0.5], ["Pd", "2f", 0, 0.5, 0], ["Pd", "8r", 0.2503, 0.2503, 0.2501], ["Sn", "1b", 0, 0, 0.5], ["Sb", "1d", 0.5, 0.5, 0.5]], "relaxed_in": "r²SCAN", "starting_structure": "a calculated one from the Alexandria database"}, "values": {"plasma_frequency_eV": 4.05, "rms_fermi_velocity_1e5_m_per_s": 3.55, "resistivity_times_mean_free_path_1e-16_ohm_m2": 12.1, "lowest_plasma_frequency_eV": 3.98, "highest_plasma_frequency_eV": 4.18, "resistivity_times_mean_free_path_along_best_axis_1e-16_ohm_m2": 11.4, "resistivity_times_mean_free_path_along_worst_axis_1e-16_ohm_m2": 12.4}, "ground_state": {"method": "r²SCAN", "program": "dft", "energy_above_hull_meV_per_atom": 22, "magnetic_order": "none"}, "notes_on_the_results": {"notes": ["The plasma frequency is 3.98 eV in the ab plane and 4.18 along c, with a root mean square of 4.05. On their own k-mesh, these sums have 0.77 states per eV and atom at the Fermi level.", "The resistivity times λ is 12.4 × 10⁻¹⁶ Ω m² in the ab plane and 11.4 along c, with a harmonic mean of 12.1."]}, "run_times": {"this_property": ["r²SCAN single point with band energies, 11 runs (16 atoms, 245 k-points): from 8 s (bands at 40 k-points) to 1.9 min (bands at 459 k-points) on 16 vCPUs, summing to 7.5 min.", "BoltzTraP2, band interpolation and Boltzmann transport, 5 runs (16 atoms, 13 bands): from 5 s (40 irreducible k-points) to 19 s (1,377 irreducible k-points) on 4 vCPUs (AMD EPYC), summing to 45 s.", "Together these used 2.0 vCPU-hours."]}}